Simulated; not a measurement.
{"molecule": "Hf(vinyl)(NMe2)3", "what": "The cross section and rate for the ionisation of tris(dimethylamido)(vinyl)hafnium by electrons, with its polarisability, in the gas", "formula": "C8H21HfN3", "ligands": {"vinyl": "vinyl", "NMe2": "dimethylamido"}, "about": "Each species is calculated as one molecule in vacuum, in its lowest form found. Molecules are chosen to fill series, and some have never been made.", "series": ["The ions of M(vinyl)(NMe2)3, in the gas", "The ions of Hf(NMe2)3X, in the gas", "The ions of Hf(vinyl)X3, in the gas", "The ions of Hf(vinyl)₄₋ₙ(NMe2)ₙ, in the gas"], "method": {"structure": "The lowest form found of the neutral, a singlet, from starts that the learned potential OrbMol-v2 proposed. It was relaxed in ωB97X-D3(BJ), in PySCF.", "cross_section": "The binary-encounter-Bethe (BEB) model of Kim and Rudd (Phys. Rev. A 50, 3954), a formula with no fitted constant, on the binding and kinetic energies of Hartree–Fock orbitals from PySCF 2.15.1. Those are in def2-TZVP. The level with the largest share (83%) of the orbital that ωB97X-D3(BJ)'s ion lacks is moved to ωB97M-V's vertical ionisation energy, as is any that lies above that, and the others keep Hartree–Fock's energies, which are often too deep. The rates depend strongly on those levels, so they're rougher than the peak. It's the total over all the ions that a collision gives, but leaves out excitation followed by autoionisation. Orbitals of like energies are listed together. Atoms beyond Ne have that basis uncontracted, and SBKJC core potentials, after Huo and Kim (Chem. Phys. Lett. 319, 576). Ionisation from those cores is left out.", "on_G₀W₀'s_levels": "The same sum, on ωB97X-D3(BJ)'s orbitals in that basis, with their binding energies from PySCF's G₀W₀ (density-fitted, by analytic continuation), and with no level moved. Each estimates a band of the photoelectron spectrum, without spin–orbit coupling, though beyond about 20 eV a real band often breaks up into satellites. Levels that DFT puts deeper than 40 eV only keep DFT's energies, and are marked so. A level's make-up is Löwdin's, in the free atoms' orbitals.", "dipole_and_polarisability": "ωB97M-V without its VV10 term, in PySCF, with all electrons in x2c-TZVPPall and diffuse functions. The polarisability is the electronic part alone, from the dipole in small static fields."}, "checks_against_measurements": ["On 1 measured peak cross section of a transition metal's compound, BEB on Hartree–Fock's levels is off by 0.30 Å² (2.0%), but that is too few to judge. BEB on G₀W₀'s levels is off by 9.7%.", "The rates, and the cross sections away from the peak, aren't checked.", "On 23 measured first photoelectron bands of transition metals' compounds (mostly closed shells), G₀W₀ is off by a mean of 0.25 eV (2.6%) and at most 0.7 eV, which passes the limit of 5% that was set beforehand. Their deeper levels aren't checked.", "On 16 measured polarisabilities (of hydrides, halides, three metallocenes and OsO4), ωB97M-V is off by a mean of 0.31 Å³ (3.6%), which passes the limit of 6% that was set beforehand, as do its trends. It had no case like this one, so this counts as unchecked."], "vertical_ionisation_energy_eV": {"ωB97M-V": 7.92, "PBE0-D3(BJ)": 7.46, "r²SCAN-D4": 7.1, "B2GP-PLYP-D3(BJ)": 7.89}, "Hartree–Fock_orbitals_[binding_eV,kinetic_eV,electrons]": [[9.2, 37.3, 4, "moved to the ionisation energy"], [9.4, 39.3, 2], [9.8, 29.0, 2], [10.5, 32.7, 2], [12.4, 41.1, 6], [13.9, 33.5, 6], [14.3, 32.1, 2], [14.6, 27.5, 6], [16.1, 27.7, 2], [16.2, 33.2, 6], [16.8, 27.4, 10], [17.4, 27.6, 2], [20.1, 33.1, 2], [22.3, 39.7, 6], [25.8, 36.7, 6], [27.0, 40.2, 2], [31.8, 47.1, 6], [44.1, 42.8, 6], [80.6, 33.1, 2], [305.8, 436.0, 16], [422.3, 601.9, 6]], "BEB_cross_section_Å²": {"8 eV": 0.03, "10 eV": 0.998, "12 eV": 2.56, "15 eV": 5.5, "20 eV": 12.2, "30 eV": 22.4, "50 eV": 30.9, "70 eV": 32.8, "100 eV": 32.0, "200 eV": 25.4, "500 eV": 14.9, "1000 eV": 9.02}, "its_peak": {"eV": 74, "Å²": 32.8}, "BEB_rate_coefficient_for_Maxwellian_electrons_m³_per_s": {"kT = 2 eV": {"value": 1.4e-15, "with_the_methods'_highest_and_lowest_ionisation_energies": [1.4e-15, 2e-15]}, "kT = 3 eV": {"value": 8.6e-15, "with_the_methods'_highest_and_lowest_ionisation_energies": [8.6e-15, 1.1e-14]}, "kT = 5 eV": {"value": 4.8e-14, "with_the_methods'_highest_and_lowest_ionisation_energies": [4.8e-14, 5.5e-14]}, "kT = 10 eV": {"value": 2.3e-13, "with_the_methods'_highest_and_lowest_ionisation_energies": [2.3e-13, 2.5e-13]}}, "on_G₀W₀'s_levels": {"G₀W₀_levels_[binding_eV,kinetic_eV,electrons,make-up]": [[8.2, 39.8, 4, "64% N 2p"], [8.4, 40.2, 2, "64% N 2p"], [9.3, 33.2, 2, "53% C 2p"], [9.5, 28.0, 2, "86% C 2p"], [11.1, 42.6, 6, "44% N 2p, 21% C 2p"], [13.0, 33.6, 8, "55% C 2p, 32% H 1s"], [13.8, 28.1, 6, "59% C 2p, 37% H 1s"], [14.7, 27.4, 2, "66% C 2p, 27% H 1s"], [15.0, 34.0, 6, "49% C 2p, 26% N 2p"], [15.4, 28.0, 10, "51% C 2p, 24% H 1s"], [16.0, 27.6, 2, "47% C 2p, 22% N 2p"], [17.8, 33.8, 2, "32% H 1s, 32% C 2p"], [19.8, 40.8, 6, "32% H 1s, 23% C 2p"], [22.8, 38.6, 8, "52% C 2s, 28% H 1s"], [27.0, 47.7, 6, "41% N 2s, 27% C 2s"], [39.2, 42.9, 4, "96% Hf 5p"], [40.0, 42.6, 2, "95% Hf 5p", "DFT's"], [72.0, 33.5, 2, "96% Hf 5s", "DFT's"], [279.8, 435.5, 16, "99% C 1s", "DFT's"], [391.3, 601.4, 6, "100% N 1s", "DFT's"]], "BEB_cross_section_Å²": {"10 eV": 1.13, "12 eV": 3.06, "15 eV": 6.83, "20 eV": 15.0, "30 eV": 26.5, "50 eV": 35.5, "70 eV": 37.2, "100 eV": 35.9, "200 eV": 28.2, "500 eV": 16.4, "1000 eV": 9.92}, "its_peak": {"eV": 71, "Å²": 37.2}, "BEB_rate_coefficient_for_Maxwellian_electrons_m³_per_s": {"kT = 2 eV": 1.6e-15, "kT = 3 eV": 1e-14, "kT = 5 eV": 5.8e-14, "kT = 10 eV": 2.8e-13}, "agreement": "Its first level, at 8.19 eV, is 3% above ωB97M-V's vertical ionisation energy without its spin–orbit shift. Its peak is 13% above that on Hartree–Fock's levels, and its rate at kT = 3 eV is 20% above theirs."}, "in_ωB97M-V": {"dipole_moment_D": 1.39, "mean_polarisability_Å³": 25.8}, "atoms_in_ωB97X-D3(BJ)_Å": "Hf 0.000 0.000 0.000; C -2.464 -1.050 1.628; C -1.316 -0.367 1.792; H -3.175 -1.254 2.444; H -2.765 -1.454 0.649; H -1.129 -0.018 2.821; C 2.956 -1.265 0.135; N 1.928 -0.335 0.541; C 2.332 0.550 1.619; H 3.859 -0.743 -0.238; H 3.275 -1.918 0.972; H 2.585 -1.912 -0.676; H 1.501 1.230 1.896; H 2.608 -0.004 2.537; H 3.191 1.191 1.337; C -0.475 -2.669 -1.023; N -0.606 -1.288 -1.451; C -1.185 -1.140 -2.766; H -0.035 -2.721 -0.007; H -1.453 -3.186 -0.967; H 0.184 -3.255 -1.693; H -2.201 -1.579 -2.821; H -1.263 -0.073 -3.030; H -0.571 -1.634 -3.545; C -1.640 2.218 -0.930; N -0.261 1.932 -0.573; C 0.612 3.078 -0.678; H -1.740 2.548 -1.983; H -2.267 1.313 -0.812; H -2.086 2.998 -0.284; H 1.639 2.804 -0.392; H 0.285 3.907 -0.019; H 0.647 3.475 -1.712", "run_times": ["ωB97X-D3(BJ) relaxations of a neutral species, with its vibrations, and its single points in four functionals and with spin–orbit coupling, and its ions at that structure, its Hartree–Fock orbitals and its dipole in small fields, in PySCF (33 atoms): 2,791 s on 16 vCPUs (AMD EPYC).", "ωB97X-D3(BJ) single points of a neutral and its cation, with the neutral's Hartree–Fock orbitals and G0W0 levels, in PySCF (33 atoms): 755 s on 16 vCPUs (AMD EPYC)."]}